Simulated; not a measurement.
{"formula": "AgGe5Te6", "space_group": "C2/m", "property": "electric field gradients and quadrupole couplings", "method": {"name": "r²SCAN+rVV10", "program": "dft", "known_error": "In our tests on 74 crystals, 83 quadrupole couplings of various elements lay typically 10% from the measured ones, and within 25% four times in five, though small ones can be far off."}, "notes": ["The gradients are for atoms at rest. Vzz is the tensor's principal value of largest size. A coupling is the size of eQVzz/h, for the isotope's tabulated quadrupole moment Q (Stone, IAEA, INDC(NDS)-0833, 2021). A site's number counts its element's sites in the structure's order.", "Spin–orbit coupling is left out, which can move the gradients at and beside Te. In our tests it moved some heavy elements' by next to nothing, and Bi's in Bi₂Se₃ by over half."], "caution": "Some of these results are doubtful; see the notes after them.", "structure": {"cell": {"a": 7.208, "b": 12.54, "c": 7.209, "beta": 109.17}, "sites": [["Ag", "2a", 0, 0, 0], ["Ge", "2d", 0, 0.5, 0.5], ["Ge", "4g", 0, 0.339, 0], ["Ge", "4h", 0, 0.1742, 0.5], ["Te", "4i", 0.2506, 0, 0.7536], ["Te", "8j", 0.2485, 0.3327, 0.7482]], "relaxed_in": "r²SCAN+rVV10", "starting_structure": "a calculated one from the Alexandria database"}, "values": {"sites": {"Ag": {"Vzz_1e21_V_per_m2": -1.19, "asymmetry": 0.12}, "Ge1": {"Vzz_1e21_V_per_m2": -0.52, "asymmetry": 0.63, "Vzz_axis": "towards a neighbouring Te", "isotope": "73Ge", "quadrupole_coupling_size_MHz": 2.48, "highest_NQR_line_MHz": 0.399}, "Ge2": {"Vzz_1e21_V_per_m2": 0.48, "asymmetry": 0.54, "Vzz_axis": "towards a neighbouring Te", "isotope": "73Ge", "quadrupole_coupling_size_MHz": 2.27, "highest_NQR_line_MHz": 0.37}, "Ge3": {"Vzz_1e21_V_per_m2": 0.61, "asymmetry": 0.64, "Vzz_axis": "towards a neighbouring Te", "isotope": "73Ge", "quadrupole_coupling_size_MHz": 2.89, "highest_NQR_line_MHz": 0.465}, "Te1": {"Vzz_1e21_V_per_m2": -3.14, "asymmetry": 0.3}, "Te2": {"Vzz_1e21_V_per_m2": 3.67, "asymmetry": 0.43}}}, "ground_state": {"method": "r²SCAN+rVV10", "program": "dft", "energy_above_hull_meV_per_atom": 35, "magnetic_order": "none"}, "notes_on_the_results": {"notes": ["At Ge1, a coarser mesh of k-points changes the gradient by 11%.", "At Ge2, a coarser mesh of k-points changes the gradient by 8%.", "At Ge3, a coarser mesh of k-points changes the gradient by 9%.", "By Löwdin's projections, Ge1's p orbital along the axis of Vzz holds 0.75 electrons, and the two across it 0.74 each on average; Ge2's p orbital along the axis of Vzz holds 0.74 electrons, and the two across it 0.75 each on average; Ge3's p orbital along the axis of Vzz holds 0.74 electrons, and the two across it 0.75 each on average. These counts move charge from anions to cations, so they compare only between sites with like neighbours, and to about 0.03 electron. In our tests an imbalance of under 0.2 electron followed the gradient poorly.", "At Ag, Te1 and Te2, a coarser mesh of k-points may change the gradient by up to a quarter, or by 0.04 × 10²¹ V/m² where it is small."]}, "run_times": {"this_property": ["r²SCAN+rVV10 single point with electric field gradients, 2 runs (12 atoms): 24 s (288 k-points) and 43 s (600 k-points) on 16 vCPUs (Intel Xeon).", "r²SCAN+rVV10 single point (12 atoms, 288 k-points): 37 s on 16 vCPUs (Intel Xeon).", "Together these used 28 vCPU-minutes."]}}